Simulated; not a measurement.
{"formula": "Na2Ca3PuS6", "space_group": "C2/m", "property": "orbital make-up of the electronic states", "method": {"name": "r²SCAN, with Löwdin's projections of the states", "program": "our DFT code", "known_error": "In our tests on 61 crystals, our DFT code and VASP agreed within 0.05 eV on a centre and 1 point on a share nine times in ten, but another choice of orbitals often changes a share by 10 to 60% of itself, and typically moves a centre by 0.1 eV, or by 0.3 for an early metal's d and 0.7 for a metal's p."}, "notes": ["Our DFT code projects the states on free atoms' orbitals, made orthogonal by Löwdin's method, and our own script averages over energy, so counts and shares are approximate.", "A shell's centre is the mean energy of the middle 80% of its filled states, over all its element's atoms, and its marks are the means around their 10% and 90% points. Its count includes its share of the bonds, so a formally empty shell has one too.", "Energies are from the valence-band top, and states are counted down to −12 eV, or −17 for Pu 6d and S 3p. A shell may have gaps between its marks, so its centre is a mean and needn't be a level. Weight in a distant band can pull a mark far out, and the centre too.", "In reality the 5f states of Pu are much changed by spin–orbit coupling and by correlation, which are left out, so their figures are only a rough guide.", "The shares of the highest filled and the lowest empty state are means over any states that are degenerate with them. Those within 0.3 eV can differ, since a flatter band nearby can outweigh that state.", "The rest of the states lies in shells that aren't named, such as most elements' outer s, or in no orbital, as between the atoms. Most metals' empty p shells aren't projected on, so their neighbours' counts and shares take in part of that weight.", "The empty d shell of Ca is projected on for the shares, and not for the counts.", "The d shells of Ca and Pu are wide enough to take in part of the neighbours' states, so their weight in the filled states can be too high.", "The remaining notes are on the crystal's structure and ground state.", "A partly filled 5f shell has several states in r²SCAN, and a calculation can end in one that is up to 0.1 eV per atom above the lowest, with another gap and another ranking of the magnetic orders.", "r²SCAN puts the filled 5f levels of plutonium too high and the empty ones too low, so the real gap may be much wider than r²SCAN's.", "r²SCAN can choose the wrong magnetic order, or give one to a crystal that really has none."], "caution": "The crystal's structure or ground state is in some doubt; see the notes after the results.", "structure": {"cell": {"a": 6.959, "b": 12.024, "c": 6.942, "beta": 109.54}, "sites": [["Na", "4g", 0, 0.166, 0], ["Ca", "2c", 0, 0, 0.5], ["Ca", "4h", 0, 0.3293, 0.5], ["Pu", "2b", 0, 0.5, 0], ["S", "4i", 0.2698, 0, 0.2463], ["S", "8j", 0.2411, 0.3423, 0.2503]], "relaxed_in": "r²SCAN", "starting_structure": "a calculated one from the Alexandria database"}, "values": {"filled_shells": {"Pu 6d": {"electrons_per_atom": 2.4, "centre_eV": null, "lower_mark_eV": null, "upper_mark_eV": -1.7}, "Pu 5f": {"electrons_per_atom": 5.0, "centre_eV": -1.38, "lower_mark_eV": -2.1, "upper_mark_eV": -0.4}, "S 3p": {"electrons_per_atom": 5.1, "centre_eV": -1.69, "lower_mark_eV": -2.8, "upper_mark_eV": -0.8}}, "shares_within_0.3_eV_of_the_valence_band_top_percent": {"S 3p": 50, "Pu 5f": 46, "Ca 3d": 2, "the rest": 2}, "shares_within_0.3_eV_of_the_conduction_band_bottom_percent": {"Pu 5f": 86, "S 3p": 10, "Ca 3d": 2, "the rest": 2}, "shares_of_the_highest_filled_state_percent": {"Pu 5f": 53, "S 3p": 46, "the rest": 1}, "shares_of_the_lowest_empty_state_percent": {"Pu 5f": 94, "S 3p": 3, "Ca 3d": 2, "the rest": 1}, "other_spins_edge_below_the_valence_band_top_eV": 0.51, "other_spins_edge_above_the_conduction_band_bottom_eV": 1.18, "top_and_bottom_have_opposite_spins": false}, "ground_state": {"method": "r²SCAN", "program": "our DFT code", "energy_above_hull_meV_per_atom": 17, "magnetic_order": "ferromagnetic", "kind_of_order_is_decided_in_this_method": false}, "notes_on_the_results": {"notes": ["Part of Pu 6d lies far down, among the s bands, which pull its lower mark down to −11.5 eV, and can pull its centre too, which comes out at −4.25 eV, so neither is given as a value.", "The remaining notes are on the crystal's structure and ground state.", "The ground state's moments on plutonium are the spins alone, without the orbital moments that spin–orbit coupling brings. The real moments on plutonium, and their order, may be quite different, or they may vanish.", "The magnetic order is undecided, since the lowest states are too close to rank with confidence.", "The gap depends on the order: in r²SCAN and on the same k-points, another state, with opposed spins and no net moment, has a gap that is 0.12 eV wider."]}, "run_times": {"this_property": ["Our DFT code, r²SCAN single point with density of states, 2 runs (12 atoms, 5×5×5 k-mesh, 900-point k-mesh for the density of states, spin-polarised): 41 s to 2.4 min each on 16 vCPUs.", "Of these, the runs added for the analysis of the shells (methods run: r²SCAN) used 39 vCPU-minutes.", "Of these, the runs added for the analysis of the band edges (methods run: r²SCAN) used 11 vCPU-minutes.", "A calculation may also rest on runs that weren't added for it."]}}